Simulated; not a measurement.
{"title": "The binding of Ti–S pairs in Al", "host": {"structure": "face-centred cubic", "space_group": "Fm-3m (225)", "sites_in_the_supercell": 108, "its_shortest_side_Å": 12.0}, "method": "Plane-wave PAW DFT in VASP 6.6.1, at 0 K and with no zero-point energy, in one periodic supercell of the ideal crystal. The learned potential PET-MAD proposed starts, and r²SCAN relaxed them. PBEsol and RPBE are single points on those structures, scaled to each one's own volume, and might themselves prefer others. r²SCAN is corrected to a denser k-mesh, on which the other two ran self-consistently. All three share r²SCAN's correction for elastic images. Relaxations were at a fixed lattice, at 420 eV on a 2×2×2 shifted mesh. The pairs' began shaken, and any symmetry that they nearly ended with was then made exact. The guests' values are from final single points at 500 eV, on a 4×4×4 shifted mesh in r²SCAN, with Gaussian smearing of 0.2 eV extrapolated to none. The denser mesh is 6×6×6 shifted, with r²SCAN's density held, so VASP warns of its stress and forces, which aren't used. The potential relaxed 23 placings of the pair, and r²SCAN 4 of those: the nearest few, and the potential's lowest. So a lower form, or a bound one further apart, can have been missed. Sites are compared without the correction for images, with a replaced atom going to the bulk. Alone, Ti was first relaxed without spin, and then given a starting moment in the final point. No lone moment over 0.15 μB lasted, and the pairs ran without spin. A run with spin began with a few cycles of PBEsol+U, which aren't meant to converge, so that its moments started full. No value has a U.", "definitions": "A binding energy is the total energy of the two lone guests' cells, less that of the pair's cell and the perfect one, so it's positive where they attract. It's corrected for each cell's elastic energy with its periodic images, by point dipoles in an anisotropic continuum, from r²SCAN's stresses and stiffness in all three methods. Each guest is on the site that r²SCAN found lowest for it alone, of those listed as tried, and may shift in a pair. Only the lowest place of each sort is given, and another, such as a second kind of void, can lie within 0.03 eV. The host lacks only the atoms that the guests replace. No further vacancy, antisite or third guest takes part, and nothing precipitates, though any of those may lie far lower. Spins are collinear, with no spin–orbit coupling. A relaxation volume is that by which the free crystal would swell, and a moment is that in the atom's own sphere. A guest's neighbours are the host's atoms up to 0.35 Å beyond its nearest. A lone guest's offset of under 0.1 Å from its site may only be left from a shaken start.", "lab_check": "Pairs of two substitutional guests narrowly missed one of our marks against measurements. For five first-neighbour pairs of In in Cu and Ag, measured by perturbed angular correlation (tabulated by Baumvol et al., Phys. Rev. B 22, 5115), r²SCAN's mean error is 0.032 eV, or 29% of their mean binding, where the mark was 30%. But its mean error in their differences is 78% of the mean difference, where the mark was 70%. The sign is right in those five, and in five of six others of In in Ag (measured by Sternik and Królas). The sixth, In–Mn, attracts in the lab, while r²SCAN finds next to no binding. No other host, and no non-metal guest, was checked.", "known_errors": "The cell's size is probably the largest error. Going from 108 to 256 atoms moved r²SCAN's binding energy of the closest pair by 0.004 eV (2%) for Al–Al in Cu and 0.005 (10%) for Cu–Cu in Al, but by 0.08 (48%) for Ti–O in Al, whose greatest fell by 0.06 (60%). So one of under about 0.1 eV may be the cell's, even where the methods agree. Relaxing at the coarser settings can leave 0.02 eV, which is 20% of a weak binding of 0.1 eV. In five cases, denser meshes moved r²SCAN's by up to 0.024 eV (at most 14% of a case's largest), and the other two methods', with the shared correction, by up to 0.04 (at most 42%). In two, a higher cutoff with harder datasets moved them by up to 0.008 eV (5%). Those tests moved a lone guest's relaxation volume by up to 1.3 Å³ (20%). A harder search with the same potential, from another seed, found no lower pair in 6 of 6 cases. All these tests were in Al or Cu, but for one of the self-consistent mesh in Mo. Halving the smearing moves a binding energy by 0.005 eV on average (5% of a weak one), and by up to 0.025. No second code has repeated these values.", "host's_volume_per_atom_Å³": {"r²SCAN": 15.85, "PBEsol": 16.19, "RPBE": 16.76}, "lone_guests_in_r²SCAN": {"Ti": {"site": "in place of Al", "neighbours_Å": "12 Al at 2.80", "off_its_site_Å": 0.0, "Bader_charge": 0.92, "moment_μB": 0.0, "relaxation_volume_Å³": 0.8, "principal_elastic_dipoles_eV": [0.5, 0.5, 0.5]}, "S": {"site": "off-centre in a vacancy of Al", "other_sites_tried_eV_above_it": {"between the sites": 1.25}, "neighbours_Å": "1 Al at 2.38, 2 Al at 2.41", "off_its_site_Å": 0.68, "Bader_charge": -1.78, "principal_elastic_dipoles_eV": [1.6, 4.2, 4.3]}}, "pairs": [{"distance_Å": 2.42, "binding_energy_eV": {"r²SCAN": 0.196, "PBEsol": 0.217, "RPBE": 0.146}, "of_which_the_corrections_eV": {"for_images": -0.002, "r²SCAN's_to_the_densest_mesh": 0.002}, "r²SCAN": {"their_sites'_distance_Å": 2.82, "shared_neighbours": 4, "change_in_relaxation_volume_Å³": -2.7, "host's_largest_move_Å": 0.05, "Ti": {"neighbours_Å": "1 Al at 2.78, 4 Al at 2.79, 2 Al at 2.81, 2 Al at 2.84, 1 Al at 2.85, 1 Al at 2.86", "off_its_site_Å": 0.03, "Bader_charge": 0.99}, "S": {"neighbours_Å": "1 Al at 2.55, 1 Al at 2.61, 1 Al at 2.71, 1 Al at 2.77, 1 Al at 2.81", "off_its_site_Å": 0.46, "Bader_charge": -1.62}}}, {"distance_Å": 2.47, "binding_energy_eV": {"r²SCAN": 0.241, "PBEsol": 0.228, "RPBE": 0.176}, "of_which_the_corrections_eV": {"for_images": 0.0, "r²SCAN's_to_the_densest_mesh": -0.003}, "r²SCAN": {"their_sites'_distance_Å": 2.82, "shared_neighbours": 2, "host's_largest_move_Å": 0.07, "Ti": {"neighbours_Å": "3 Al at 2.80, 3 Al at 2.81, 1 Al at 2.82, 4 Al at 2.83", "off_its_site_Å": 0.02, "Bader_charge": 0.99}, "S": {"neighbours_Å": "1 Al at 2.50, 2 Al at 2.53", "off_its_site_Å": 0.56, "Bader_charge": -1.73}}}, {"distance_Å": 4.29, "binding_energy_eV": {"r²SCAN": 0.226, "PBEsol": 0.204, "RPBE": 0.189}, "of_which_the_corrections_eV": {"for_images": 0.003, "r²SCAN's_to_the_densest_mesh": 0.037}, "r²SCAN": {"their_sites'_distance_Å": 3.99, "shared_neighbours": 0, "host's_largest_move_Å": 0.15, "Ti": {"neighbours_Å": "2 Al at 2.78, 2 Al at 2.79, 2 Al at 2.80, 2 Al at 2.81, 4 Al at 2.82", "off_its_site_Å": 0.03, "Bader_charge": 0.92}, "S": {"neighbours_Å": "1 Al at 2.37, 2 Al at 2.43", "off_its_site_Å": 0.68, "Bader_charge": -1.79}}}, {"distance_Å": 4.44, "binding_energy_eV": {"r²SCAN": 0.152, "PBEsol": 0.136, "RPBE": 0.13}, "of_which_the_corrections_eV": {"for_images": 0.005, "r²SCAN's_to_the_densest_mesh": 0.037}, "r²SCAN": {"their_sites'_distance_Å": 4.88, "shared_neighbours": 2, "host's_largest_move_Å": 0.2, "Ti": {"neighbours_Å": "3 Al at 2.78, 2 Al at 2.80, 4 Al at 2.81, 3 Al at 2.82", "off_its_site_Å": 0.04, "Bader_charge": 0.92}, "S": {"neighbours_Å": "1 Al at 2.32, 2 Al at 2.56, 2 Al at 2.63", "off_its_site_Å": 0.69, "Bader_charge": -1.82}}}], "greatest_binding_energy_of_these_eV": {"r²SCAN": 0.241, "PBEsol": 0.228, "RPBE": 0.189}, "the_methods'_agreement": {"r²SCAN's_lowest_form_within_0.15_Å_of_the_closest": "attracts in r²SCAN, PBEsol and RPBE", "each_method's_lowest_form": "attracts in r²SCAN, PBEsol and RPBE", "methods_that_prefer_another_form_than_r²SCAN's_by_over_0.02_eV": "none"}, "pairing_constant": {"about": "The number of pairs over the product of the lone guests' numbers, all three counted per host atom, in a dilute solution at equilibrium. It's summed over the listed forms that bind, each by its number of orientations, and has no vibrational or magnetic entropy, so it's good only to an order of magnitude at best. It's less sure where a lone guest rattles on its site, as F does in Cu, whose 24 orientations could as well count as one. The guests may not move fast enough to reach it.", "log10_at_100_°C": {"r²SCAN": 4.0, "PBEsol": 3.9, "RPBE": 3.3}, "log10_at_400_°C": {"r²SCAN": 2.7, "PBEsol": 2.6, "RPBE": 2.3}}, "atoms_near_r²SCAN's_lowest_pair_Å": "Ti 0.00 0.00 0.00; S 0.00 -2.01 -1.43; Al 0.00 -4.02 0.06; Al 2.04 -1.96 0.06; Al -2.04 -1.96 0.06; Al 0.00 1.99 -1.97; Al 1.97 0.02 1.99; Al -1.97 0.02 1.99; Al 1.97 2.00 0.01; Al -1.97 2.00 0.01; Al 0.00 1.99 1.99; Al 0.00 -1.96 2.03; Al 2.01 0.04 -2.00; Al -2.01 0.04 -2.00; Al 2.02 -3.98 -2.02; Al -2.02 -3.98 -2.02; Al 1.98 -1.97 -3.98; Al -1.98 -1.97 -3.98; Al 0.00 0.01 -3.98; Al 0.00 -3.99 -4.02", "doubts": ["Some of these results are doubtful; see the notes after them."], "notes_on_the_results": {"doubts": ["Alone, S is in effect an interstitial bound to a vacancy, so part of a binding may be to the vacancy.", "r²SCAN's binding energy is still +0.15 eV in the farthest form, so further shells, and the guests' periodic images, may matter too."]}, "run_times": ["a reference's energy against its size, by r²SCAN in VASP (1 atoms): 53 s on 32 vCPUs (AMD EPYC).", "a reference's energy against its size, by PBEsol in VASP (1 atoms): 31 s on 32 vCPUs (AMD EPYC).", "a reference's energy against its size, by RPBE in VASP (1 atoms): 35 s on 32 vCPUs (AMD EPYC).", "a relaxation by r²SCAN at the quick settings, in VASP, 12 runs (108 to 109 atoms): 159 to 1,272 s each on 32 vCPUs (AMD EPYC, Intel Xeon).", "the strained host, for its stiffness, by r²SCAN in VASP, 6 runs (1 atoms): 191 to 357 s each on 32 vCPUs (AMD EPYC).", "tests of the perfect cell for a distortion and a moment, by r²SCAN in VASP (108 atoms): 1,274 s on 32 vCPUs (AMD EPYC).", "a single point by r²SCAN at the final settings, and on a denser mesh with its density held, in VASP, 9 runs (108 to 109 atoms): 681 to 6,510 s each on 32 vCPUs (AMD EPYC, Intel Xeon).", "a search with the learned potential PET-MAD, 6 runs: 35 to 151 s each on 8 vCPUs (AMD EPYC, Intel Xeon).", "a single point by PBEsol at the final settings, in VASP, 7 runs (108 atoms): 220 to 3,696 s each on 32 vCPUs (AMD EPYC, Intel Xeon).", "a single point by RPBE at the final settings, in VASP, 7 runs (108 atoms): 363 to 4,781 s each on 32 vCPUs (AMD EPYC, Intel Xeon)."]}